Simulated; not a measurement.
{"formula": "FeAgGa", "space_group": "P4/nmm", "property": "orbital make-up of the electronic states", "method": {"name": "r²SCAN, with Löwdin's projections of the states", "program": "our DFT code", "known_error": "In our tests on 61 crystals, our DFT code and VASP agreed within 0.05 eV on a centre and 1 point on a share nine times in ten, but another choice of orbitals often changes a share by 10 to 60% of itself, and typically moves a centre by 0.1 eV, or by 0.3 for an early metal's d and 0.7 for a metal's p."}, "notes": ["Our DFT code projects the states on free atoms' orbitals, made orthogonal by Löwdin's method, and our own script averages over energy, so counts and shares are approximate.", "A shell's centre is the mean energy of the middle 80% of its filled states, over all its element's atoms, and its marks are the means around their 10% and 90% points. Its count includes its share of the bonds, so a formally empty shell has one too.", "Energies are from the Fermi level, and states are counted down to −12 eV, or −17 for Ga 4s and Ga 4p. A shell may have gaps between its marks, so its centre is a mean and needn't be a level. Weight in a distant band can pull a mark far out, and the centre too.", "Densities of states are of both spins, and are converged to about 5%, except beside narrow peaks and in dips. Those at the Fermi level are averaged over about 0.1 eV, so beside a steep edge they take in its tail.", "The rest of the states lies in shells that aren't named, such as most elements' outer s, or in no orbital, as between the atoms. Most metals' empty p shells aren't projected on, so their neighbours' counts and shares take in part of that weight.", "The remaining notes are on the crystal's structure and ground state.", "r²SCAN puts the magnetic metals Cr, Fe and Co too low in energy beside many of their compounds, so one that has been made can seem unstable, most of all where that element is among its competing phases.", "r²SCAN can give a metal moments that are too large, or that the real one lacks, and can choose the wrong order."], "values": {"filled_shells": {"Fe 3d": {"electrons_per_atom": 6.8, "centre_eV": -2.51, "lower_mark_eV": -4.6, "upper_mark_eV": -0.8}, "Ag 4d": {"electrons_per_atom": 9.8, "centre_eV": -5.22, "lower_mark_eV": -6.4, "upper_mark_eV": -3.9}, "Ga 4s": {"electrons_per_atom": 1.2, "centre_eV": -7.33, "lower_mark_eV": -10.1, "upper_mark_eV": -2.4}, "Ga 4p": {"electrons_per_atom": 2.6, "centre_eV": -3.96, "lower_mark_eV": -8.0, "upper_mark_eV": -0.9}}, "states_at_the_fermi_level_per_eV_per_atom": 0.28, "mean_states_per_eV_per_atom_in_ranges_from_the_fermi_level": {"−1.5 to 0 eV": 0.56, "−0.3 to 0 eV": 0.39, "0 to 0.3 eV": 0.25, "0 to 1.5 eV": 0.4}, "shares_at_the_fermi_level_percent": {"Fe 3d": 44, "Ga 4p": 26, "Ga 4s": 9, "Ag 4d": 5, "the rest": 17}, "states_at_the_fermi_level_per_eV_per_atom_of_its_element": {"Fe 3d": 0.37, "Ag 4d": 0.042, "Ga 4s": 0.071, "Ga 4p": 0.22}}, "structure": {"origin_choice": 2, "cell": {"a": 2.999, "c": 9.67}, "sites": [["Fe", "2c", 0.25, 0.25, 0.0659], ["Ag", "2c", 0.25, 0.25, 0.3956], ["Ga", "2c", 0.25, 0.25, 0.7918]], "relaxed_in": "r²SCAN", "starting_structure": "a calculated one from the Alexandria database"}, "ground_state": {"method": "r²SCAN", "program": "our DFT code", "energy_above_hull_meV_per_atom": 38, "magnetic_order": "ferromagnetic"}, "notes_on_the_results": {"notes": ["Within 1.5 eV of the Fermi level the density of states, per eV and atom and averaged over about 0.1 eV, is highest (0.90) at the lower end of that range. Within 1.5 eV of the Fermi level it is lowest (0.22) at +0.35 eV."]}, "run_times": {"this_property": ["Our DFT code, r²SCAN single point with density of states (6 atoms, 576 k-points, 3,388-point k-mesh for the density of states, spin-polarised): 53 s on 16 vCPUs (Intel Xeon)."]}}